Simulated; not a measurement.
{"property": "XPS core-level shifts at a defect", "host": "Hf₀.₅Zr₀.₅O₂ in hafnia's polar orthorhombic form, with Hf and Zr in alternate (001) planes", "formula": "HfZrO4", "space_group": "Pc", "defect": "Sc on a site of Hf next to W on a site of Hf", "symbol": "Sc_Hf–W_Hf(+1)", "charge": 1, "series": ["Core-level shifts of Sc in Hf₀.₅Zr₀.₅O₂ in hafnia's polar orthorhombic form, with Hf and Zr in alternate (001) planes", "Core-level shifts of W in Hf₀.₅Zr₀.₅O₂ in hafnia's polar orthorhombic form, with Hf and Zr in alternate (001) planes", "Core-level shifts of the host's atoms around a guest on a site of Hf next to W on a site of Hf in Hf₀.₅Zr₀.₅O₂ in hafnia's polar orthorhombic form, with Hf and Zr in alternate (001) planes"], "method": "Every value is calculated by DFT, and not measured, in the plane-wave PAW program VASP 6.6.1. The cell has 144 sites, on a lattice from r²SCAN in our DFT code, with one mean-value k-point, a cutoff of 410 eV and the PAW files Hf_sv_GW, O, Sc_sv, W_sv and Zr_sv. The start is the lowest state of this charge in an earlier search of many sites, shapes and spins, in r²SCAN and HSE06. Its relaxation is in the meta-GGA r²SCAN, as a closed shell. That state's bonds, charges and core levels are used to choose at most three atoms, within 5.5 Å of the defect. On that structure, r²SCAN, the screened hybrid HSE06 and the GGA PBEsol give each one's binding energy as the difference of two total energies (ΔSCF), without and with a whole core hole. Its electron leaves the cell, the valence electrons relax, and the atoms and the other core electrons are held. The hole has no spin, and there is no spin–orbit coupling. Such an energy holds a constant of the PAW file, so only its shift is given, from a reference in the same supercell. Our own code aligns each cell with the perfect one by its far atoms' core levels, and takes out the potential of a charged defect's images, as Kumagai and Oba's point charges (Phys. Rev. B 89, 195205) in the crystal's calculated static permittivity. Bader charges are from critic2, with the smooth valence density summed in the whole density's basins, so they can differ from all-electron ones. The warm-ups start from neutral atoms' density, which in a charged cell draws a harmless warning from VASP's mixer (BRMIX).", "definitions": "A positive shift is to a higher binding energy. It's that between two peaks of one sample, with one Fermi level, in the limit of few defects. A defect that moves the Fermi level also moves all the peaks together, which isn't counted. A charged defect's own potential is counted, with no screening by free carriers or by a nearby defect of the other sign. The initial-state part is from the Kohn–Sham core level in the ground state, and the screening part is the rest, which is negative where the electrons screen the hole better than at the reference. The final state is the one that an SCF with a closed shell reached, and there are no satellites, widths or intensities. Few atoms lie beside a dilute defect, so a shift doesn't show that its peak could be seen. A small v is a vacancy.", "lab_check": "This method missed its lab check, whose mark was a mean miss of 25%. On 36 shifts of a host's atom with one or two known bonds changed, r²SCAN's mean miss was 0.63 eV, or 56% of the measured shifts' mean size (59% in HSE06 and 52% in PBEsol). Of the 34 that were measured at 0.3 eV or more, it gave 33 the right sign and 1 almost no shift, but it gave the smaller shift of Si–H in silicon the wrong sign. All are lines of O, C, Si, Ge or As, so no metal's line was checked, and none was measured at a lone defect in a bulk crystal. They are of the same bond at a surface, at an interface or in a film, where its strain, screening and charge differ. Our shift was too large in 13 of the 14 where our defect was charged (mostly O–H), and too small in 15 of the 22 where it was neutral. On 6 shifts between two forms of a guest, mostly in heavily doped or implanted samples, r²SCAN's mean miss was 2.55 eV (89%), with every sign right. Most of that miss is from two shifts in SiO₂ between forms of opposite charge, which it made about 2.5 times too large.", "known_error": "In our tests in r²SCAN, a cell about twice as large moved 35 shifts at 16 charged defects by a mean 0.02 eV (1.5% of their mean size) and at most 0.08, and 12 shifts at 6 neutral ones by a mean 0.04 eV (6%) and at most 0.15, at a deep defect in silicon. A cutoff of 600 eV with harder PAW files for the light elements moved 20 shifts by a mean 0.01 eV (0.7%). Like atoms' core levels in the perfect cells differ by up to 0.04 eV, and mostly by under 0.01, so a shift of under 0.1 eV means little. Searching 61 defects again, with three times the random moves, found a lower state at 7 of their 183 stable charges (4%).", "lines": [{"line": "Sc 2p", "atom": "Sc1", "which": "the defect's own Sc", "neighbours_in_r²SCAN": "7 O at 2.05 to 2.38 Å", "Bader_charge_in_r²SCAN_e": 2.12, "against": "the line of Sc_Hf(-1) in the same crystal", "shift_eV": {"r²SCAN": 0.38, "HSE06": 0.39, "PBEsol": 0.37}, "agreement_between_methods": "The three methods agree on the sign. They span 0.02 eV, or 5% of their mean size.", "parts_in_r²SCAN_eV": {"initial_state": 0.38, "screening": 0.0}, "alignment_and_images_included_in_r²SCAN_eV": 0.26, "reference_sites_in_r²SCAN": [{"neighbours": "7 O at 2.07 to 2.33 Å", "Bader_charge_e": 2.12}]}, {"line": "W 4f", "atom": "W2", "which": "the defect's own W", "neighbours_in_r²SCAN": "7 O at 1.81 to 2.21 Å", "Bader_charge_in_r²SCAN_e": 3.04, "against": "the line of W_Hf(+2) in the same crystal", "shift_eV": {"r²SCAN": -0.18, "HSE06": -0.19, "PBEsol": -0.18}, "agreement_between_methods": "The three methods agree on the sign. They span 0.01 eV, or 5% of their mean size.", "parts_in_r²SCAN_eV": {"initial_state": -0.21, "screening": 0.03}, "alignment_and_images_included_in_r²SCAN_eV": -0.2, "reference_sites_in_r²SCAN": [{"neighbours": "7 O at 1.84 to 2.19 Å", "Bader_charge_e": 3.06}]}, {"line": "O 1s", "atom": "O3", "which": "the O whose bonds the defect changes most, or one of several such, which is on or near a site of its own, 1.8 Å from the nearest part of the defect", "neighbours_in_r²SCAN": "1 W at 1.81 Å, 1 Zr at 2.36 Å and 1 Sc at 2.38 Å", "Bader_charge_in_r²SCAN_e": -1.11, "against": "the line of O on the same kind of site in the perfect crystal", "shift_eV": {"r²SCAN": 1.11, "HSE06": 1.18, "PBEsol": 1.03}, "shift_from_the_mean_line_of_all_its_sites_eV": {"r²SCAN": 0.89, "HSE06": 0.94, "PBEsol": 0.8}, "agreement_between_methods": "The three methods agree on the sign. They span 0.15 eV, or 14% of their mean size.", "parts_in_r²SCAN_eV": {"initial_state": 1.55, "screening": -0.44}, "alignment_and_images_included_in_r²SCAN_eV": 0.06, "reference_sites_in_r²SCAN": [{"share": 0.25, "neighbours": "2 Hf at 2.12 to 2.24 Å and 2 Zr at 2.15 to 2.26 Å", "Bader_charge_e": -1.34, "shift_from_the_mean_eV": 0.21}, {"share": 0.25, "neighbours": "2 Hf at 2.13 to 2.25 Å and 2 Zr at 2.13 to 2.26 Å", "Bader_charge_e": -1.34, "shift_from_the_mean_eV": 0.23}, {"is_this_atom's": true, "share": 0.25, "neighbours": "2 Hf at 2.04 to 2.13 Å and 1 Zr at 2.17 Å", "Bader_charge_e": -1.32, "shift_from_the_mean_eV": -0.22}, {"share": 0.25, "neighbours": "2 Zr at 2.04 to 2.16 Å and 1 Hf at 2.13 Å", "Bader_charge_e": -1.32, "shift_from_the_mean_eV": -0.22}]}], "structure_in_r²SCAN": {"shape": "One Sc lies on a 7-fold site of Hf, with 7 O at 2.05 to 2.38 Å. One W lies on a 7-fold site of Hf, with 7 O at 1.81 to 2.21 Å. Those two atoms are 3.84 Å apart.", "largest_force_eV_per_Å": 0.03, "triplet_above_the_closed_shell_at_this_structure_and_k_point_eV": 3.26, "nearest_and_most_shifted_atoms": {"columns": "atom, x, y and z (Å from the defect's middle), Bader charge (e), and initial-state shift (eV; O 1s, Sc 2p, W 4f and Zr 3d) from its own site in the perfect crystal, or for one of the defect's own atoms from its reference", "rows": ["Sc1 -1.355 1.357 0.035 +2.12 +0.38", "W2 1.355 -1.357 -0.034 +3.04 -0.21", "O3 0.538 0.119 -0.698 -1.11 +1.55", "O4 2.274 -2.617 -1.221 -1.23 +1.01", "O5 1.809 -0.404 1.632 -1.23 +0.82", "O6 0.093 -2.292 1.162 -1.25 +0.87", "O7 3.047 -0.417 -0.638 -1.25 +0.71", "O8 -2.187 -0.336 -0.769 -1.32 -0.09", "O9 -2.709 2.348 1.265 -1.33 -0.04", "O10 -0.764 0.358 1.839 -1.31 -0.04", "O11 -0.196 2.622 -1.292 -1.35 +0.01", "O12 -0.203 -2.298 -1.243 -1.29 +0.40", "O13 2.609 -2.686 1.202 -1.31 +0.38", "O14 -0.041 2.730 1.261 -1.32 +0.00", "O15 -2.913 2.376 -1.300 -1.33 -0.09", "O16 -3.418 -0.345 1.792 -1.32 +0.09", "Zr17 0.977 1.356 2.512 +2.68 +0.27"]}, "references": {"Sc_Hf(-1)": "One Sc lies on a 7-fold site of Hf, with 7 O at 2.07 to 2.33 Å.", "W_Hf(+2)": "One W lies on a 7-fold site of Hf, with 7 O at 1.84 to 2.19 Å."}, "primitive_cell_Å": ["0.0000 5.0511 0.0000", "-0.0077 0.0000 5.0781", "5.2654 0.0000 -0.0080"], "supercell_matrix": [[-2, 1, -1], [1, -2, -1], [-1, -2, 1]], "nearest_image_Å": 12.5}, "run_times": ["r²SCAN relaxation in VASP, with core levels and a triplet's single point, 3 runs (144 atoms): 953 to 1,136 s each on 16 vCPUs (Intel Xeon).", "r²SCAN relaxation of the perfect cell in VASP, with core levels (144 atoms): 748 s on 16 vCPUs (AMD EPYC).", "r²SCAN single point in VASP, and its Bader charges in critic2, 4 runs (144 atoms): 243 to 386 s each on 16 vCPUs (AMD EPYC, Intel Xeon).", "r²SCAN single points without a core hole and with each, in VASP, from a semilocal warm-up, 4 runs (144 atoms): 664 to 1,560 s each on 16 vCPUs (AMD EPYC, Intel Xeon).", "HSE06 single point without a core hole, in VASP, from a semilocal warm-up, 4 runs (144 atoms): 1,047 to 1,552 s each on 16 vCPUs (AMD EPYC, Intel Xeon).", "HSE06 single point with a core hole, in VASP, from a semilocal warm-up, 9 runs (144 atoms): 953 to 2,868 s each on 16 vCPUs (AMD EPYC, Intel Xeon).", "PBEsol single points without a core hole and with each, in VASP, from a semilocal warm-up, 4 runs (144 atoms): 350 to 1,009 s each on 16 vCPUs (AMD EPYC, Intel Xeon).", "PBEsol single point without a core hole, in VASP, from a semilocal warm-up (144 atoms): 122 s on 16 vCPUs (AMD EPYC)."]}